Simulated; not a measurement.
{"formula": "Na2LiNpI6", "space_group": "R3", "property": "effective masses", "method": {"name": "r²SCAN+rVV10 without spin–orbit coupling or phonons, as the bare bands' conductivity masses, averaged over each edge's carriers at 300 K", "program": "The DFT code and BoltzTraP2 26.3.1"}, "notes": ["A carrier's mass is the harmonic mean over directions.", "The distance to the next band is the least at one k-point, among the states within 0.1 eV of the edge.", "A density-of-states mass is that of one band with both spins which would hold as many carriers.", "The moments are held in their order, which a real crystal may have lost at 300 K. Another order, even of nearly the same energy, can halve or double a heavy mass.", "Values are capped at 50 mₑ. A heavier mass is only rough, and the interpolation's noise can make it far too light.", "In reality an actinide's 5f bands are much changed by spin–orbit coupling and by correlation, which are left out, so the figures for any edge that is made of them are only a rough guide.", "Coordinates of k are in the reciprocal axes of the conventional cell.", "The remaining notes are on the crystal's structure and ground state.", "A partly filled 5f shell has several states in r²SCAN, and a calculation can end in one that is up to 0.1 eV per atom above the lowest, with another gap and another ranking of the magnetic orders.", "The ground state's moments on neptunium are the spins alone, without the orbital moments that spin–orbit coupling brings. The real moments on neptunium, and their order, may be quite different, or they may vanish.", "r²SCAN puts the filled 5f levels of neptunium too high and the empty ones too low, so the real gap may be much wider than r²SCAN's, as it was by 1.5 to 2 eV in our tests of three dioxides.", "r²SCAN+rVV10 can choose the wrong magnetic order, or give one to a crystal that really has none."], "caution": "Some of these results are doubtful; see the notes after them.", "values": {"electron_mass_mₑ": "over 50", "electron_masses_by_direction_mₑ": {"in the ab plane": "over 50", "along c": "over 50"}, "electron_density_of_states_mass_mₑ": 20, "effective_density_of_conduction_states_at_300_K_per_cm3": 2.3e+21, "conduction_bottom_at": "zone-boundary point k = (0, 0, 1.5)", "distance_to_the_next_conduction_band_of_its_spin_eV": 0.06, "distance_to_the_conduction_bottom_of_the_other_spin_eV": 0.81, "hole_mass_mₑ": 4.9, "hole_masses_by_direction_mₑ": {"in the ab plane": 12, "along c": 2.3}, "hole_density_of_states_mass_mₑ": 2.9, "effective_density_of_valence_states_at_300_K_per_cm3": 1.2e+20, "valence_top_at": "Γ", "distance_to_the_next_valence_band_of_its_spin_eV": 0.1, "distance_to_the_valence_top_of_the_other_spin_eV": 1.21}, "structure": {"cell": {"a": 7.741, "c": 21.422}, "sites": [["Na", "3a", 0, 0, 0], ["Na", "3a", 0, 0, 0.497], ["Li", "3a", 0, 0, 0.1896], ["Np", "3a", 0, 0, 0.6838], ["I", "9b", 0.0221, 0.6844, 0.261], ["I", "9b", 0.0314, 0.345, 0.7657]], "relaxed_in": "r²SCAN+rVV10", "starting_structure": "a calculated one from the Alexandria database"}, "ground_state": {"method": "r²SCAN+rVV10", "program": "dft", "energy_above_hull_meV_per_atom": 37, "magnetic_order": "ferromagnetic", "kind_of_order_is_decided_in_this_method": false}, "notes_on_the_results": {"notes": ["Electrons, whose edge lies at the zone-boundary point k = (0, 0, 1.5): 270 mₑ in the ab plane and 170 along c, with a harmonic mean of 220. Their density-of-states mass, that of one band with both spins which would hold as many carriers as all their valleys do, is 20.1 mₑ. At the edge's own wavevector, the next band of its spin lies 0.08 eV higher. Among the states within 0.1 eV of the edge, that vertical distance falls to about 0.06 eV. The other spin's edge lies about 0.81 eV higher.", "HSE06 puts the conduction bottom at zone-boundary point k = (0.5, 0, 0.5), so the electrons' masses may differ from these.", "The gap of these bands, 1.82 eV, is well under HSE06's, 3.47, so their edges may be other states than the real ones, or have other shapes.", "The remaining notes are on the crystal's structure and ground state.", "The magnetic order is undecided, since the lowest states are too close to rank with confidence. The spins lie 7.7 Å or more apart and hardly couple, so they would be paramagnetic at all but the lowest temperatures."], "on_the_method": {"known_error": "We have no test on magnets or on bands as narrow as its electrons' and holes', whose masses depend strongly on the functional, and whose real carriers often hop as small polarons."}}, "run_times": {"this_property": ["r²SCAN+rVV10 single point with band energies, 6 runs (10 atoms, 128 k-points, spin-polarised): from 60 s (bands at 1 k-point) to 2.6 min (bands at 320 k-points) on 16 vCPUs, summing to 9.7 min.", "BoltzTraP2, band interpolation and Boltzmann transport (10 atoms, 7 bands, 93 irreducible k-points): 6 s on 4 vCPUs (Intel Xeon).", "Together these used 2.6 vCPU-hours."]}}